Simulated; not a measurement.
{"formula": "MgZnSe2", "space_group": "P-4m2", "property": "barrier to an ion's migration", "of": {"ion": "Mg", "charge": 2, "mechanism": "vacancy", "path": "the easiest that leads in all three directions"}, "method": {"name": "r²SCAN+rVV10 in a supercell, on paths from nudged elastic bands in the learned potential PET-MAD", "program": "The DFT code, with UPET 0.3.1 and ASE 3.30 for the paths", "known_error": "For doubly charged ions in crystals without moments we have compared only four barriers with measurements, which plain r²SCAN missed by 0.1 to 0.3 eV, three of them too low."}, "notes": ["The barrier is the least energy, above the lowest form of one isolated vacancy, at which the hops that were found join into one network in three directions. The energy to make the vacancy, its binding to other defects, and zero-point motion are left out.", "The supercell has 64 atoms and repeats every 11.6 Å, with the crystal's lattice held. The vacancy is made by removing Mg²⁺, against a uniform background charge, so no polaron goes with it.", "The potential's own values, the neighbours at the saddle and the size corrections come from structures that the learned potential PET-MAD relaxed and DFT didn't. The potential was trained on r²SCAN, and has no notion of charge.", "Each energy has its own size correction, for the strain between the defect and its periodic copies, which the potential finds in a cell of 256 atoms. By a sum over point charges, the charge's interaction with its copies makes the barrier too high by about 2.0 eV divided by the static permittivity, which wasn't calculated.", "The search follows a limited number of forms and hops, and can miss a lower path.", "Fixed settings of the search for hops, unless a run says otherwise: BFGS relaxes the defect's forms to 0.015 eV/Å or for 150 steps, whichever comes first. A band starts with 5 to 9 images between its ends, and has springs of 1 eV/Å² and the improved tangent. FIRE moves it to 0.3 eV/Å or for 25 steps, and then, with its top image climbing and looser limits for the others, to 0.04 eV/Å or for 80 steps. A band that passes a resting place is split there. A top image that hasn't settled is then moved on its own, by BFGS. A hop is given up if its ends relax to other places, if over 0.12 eV/Å is left on its top image, or if an atom jumps over 2.2 Å between images. In a larger cell BFGS relaxes each form and saddle to 0.01 eV/Å or for 110 steps, with a saddle kept from moving along its band. Any band still running 120 minutes into the search is stopped, and so is any relaxation at 180 minutes.", "Fixed settings of DFT's correction of a hop: it takes up to 10 quasi-Newton steps, which start from the potential's force constants and move no atom over 0.2 Å. They end once the next is predicted to change the energy by under 0.02 eV, or 0.06 after the last that is allowed, and that change is added. A saddle whose first forces reach 0.15 eV/Å (rms) is also tested by a step off it, if any step is left.", "The remaining notes are on the crystal's structure and ground state.", "The gap in r²SCAN+rVV10 is typically 20 to 30% too narrow, by our tests."], "caution": "Some of these results are doubtful; see the notes after them.", "structure": {"cell": {"a": 4.08, "c": 5.817}, "sites": [["Mg", "1a", 0, 0, 0], ["Zn", "1c", 0.5, 0.5, 0.5], ["Se", "2g", 0, 0.5, 0.2629]], "relaxed_in": "r²SCAN+rVV10", "starting_structure": "an ordered model of a disordered alloy, made by putting other elements into a structure from the Materials Project or the Crystallography Open Database and relaxing it with the learned potential PET-OMat"}, "values": {"barrier_in_all_three_directions_by_its_own_sites_alone_eV": 1.46, "hops_calculated_in_DFT": [{"between": "two Mg sites", "length_Å": 5.82, "direction": "along c", "saddle_above_the_lowest_form_eV": 1.46}], "neighbours_of_the_moving_ion": {"at_the_limiting_saddle": "2 Se at 2.41 Å, 2 more Se at 2.95 to 2.98 Å and 4 Zn at 3.22 Å", "nearest_other_atom_there": "Se at 3.69 Å", "nearest_Se_there_had_they_not_moved": "2.06 Å", "nearest_Se_when_it_is_on_its_lattice_site": "4 at 2.55 Å"}, "size_correction_in_the_barrier_eV": -0.26, "by_the_learned_potential_alone": {"barrier_in_all_three_directions_by_its_own_sites_alone_eV": 1.5, "energies_along_the_limiting_hop_without_size_correction_eV": [0.0, 0.31, 1.22, 1.75, 1.64, 1.61, 1.65, 1.75, 1.18, 0.3, 0.0], "limiting_hop_bows_by_Å": 0.0}}, "ground_state": {"method": "r²SCAN+rVV10", "program": "dft", "energy_above_hull_meV_per_atom": 30, "magnetic_order": "none"}, "notes_on_the_results": {"notes": ["Only hops between Mg's own sites were tried, and the limiting one is 5.82 Å long, while Zn has like sites 4.10 Å from them. A path by way of those is probably lower, so this needn't be Mg's real barrier. In three zinc-blende alloys, an ion's barrier by such long hops was 1.7 to 2.3 times that by short ones, at a composition where it had most of the sites.", "For the vacancy and the saddle, DFT's energy is that of a structure which the potential relaxed and DFT didn't, since DFT's forces on it were already small. The path also needs 1 other kind of hop, with a lower saddle, which this calculation left to the potential. The search tries no hop longer than 6.3 Å, and the 1.46 eV hop is nearly that long, so it may have missed a lower path.", "In the potential, and before any correction for the cell's size, the limiting hop has a resting place on the way, 0.14 eV below the saddle.", "On the potential's vacancy and saddle, r²SCAN+rVV10 found forces of 0.06 eV/Å (rms), so small that the energy to be gained by relaxing was only estimated.", "The easiest path, which crosses the crystal in the ab plane, takes 0.71 eV, by a calculation that rests partly on structures which only the potential relaxed.", "In the supercell the potential has 0.74 eV for the saddle that limits its own easiest path, and on the same structures, with no atom moved, a second potential, PET-OMat, has 0.66 eV.", "The remaining notes are on the crystal's structure and ground state.", "Another structure of this formula, one from Alexandria in space group Pna2_1, lies 6 meV per atom below the crystal."]}, "run_times": {"this_property": ["The learned potential PET-MAD, relaxations and nudged elastic bands for a vacancy's hops (63 atoms, at least 3 paths, minima and saddles relaxed again with 255 atoms): 92 s on 16 vCPUs (Intel Xeon).", "The learned potential PET-MAD, finite-difference Hessian to precondition DFT's steps, 2 runs (63 atoms): 40 to 55 s each on 4 vCPUs.", "r²SCAN+rVV10 single point, 2 runs (63 atoms, 1 k-point, charged cell): 29 to 31 s each on 4 vCPUs (AMD EPYC).", "Together these used 35 vCPU-minutes."]}}